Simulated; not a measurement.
{"formula": "Sr3P2O2S6", "space_group": "P-3m1", "property": "effective masses", "method": {"name": "r²SCAN without spin–orbit coupling or phonons, as the bare bands' conductivity masses, averaged over each edge's carriers at 300 K", "program": "The DFT code and BoltzTraP2 26.3.1", "known_error": "In our tests against HSE06 with spin–orbit coupling, r²SCAN's mean masses were 8% off for the electrons of 12 semiconductors and 13% off for the holes of nine, which were mostly too light."}, "notes": ["A carrier's mass is the harmonic mean over directions.", "The distance to the next band is the least at one k-point, among the states within 0.1 eV of the edge.", "The remaining notes are on the crystal's structure and ground state.", "The gap in r²SCAN is typically 20 to 30% too narrow, by our tests."], "values": {"electron_mass_mₑ": 0.54, "electron_masses_by_direction_mₑ": {"in the ab plane": 0.42, "along c": 1.2}, "electron_density_of_states_mass_mₑ": 0.59, "effective_density_of_conduction_states_at_300_K_per_cm3": 1.1e+19, "conduction_bottom_at": "Γ", "distance_to_the_next_conduction_band_eV": 0.97, "hole_mass_mₑ": 0.79, "hole_masses_by_direction_mₑ": {"in the ab plane": 0.54, "along c": 11}, "hole_density_of_states_mass_mₑ": 1.3, "effective_density_of_valence_states_at_300_K_per_cm3": 3.6e+19, "valence_top_at": "Γ", "distance_to_the_next_valence_band_eV": 0.3}, "structure": {"cell": {"a": 6.761, "c": 7.428}, "sites": [["Sr", "1a", 0, 0, 0], ["Sr", "2d", "1/3", "2/3", 0.3471], ["P", "2d", "1/3", "2/3", 0.8215], ["O", "2d", "1/3", "2/3", 0.0251], ["S", "6i", 0.1741, 0.8259, 0.7077]], "relaxed_in": "r²SCAN", "starting_structure": "a calculated one, made by putting other elements into a structure from the Materials Project or the Crystallography Open Database and relaxing it with the learned potential PET-OMat"}, "ground_state": {"method": "r²SCAN", "program": "dft", "energy_above_hull_meV_per_atom": 53, "magnetic_order": "none"}, "run_times": {"this_property": ["r²SCAN single point with band energies (13 atoms, 36 k-points, bands at 27 k-points): 13 s on 4 vCPUs (AMD EPYC).", "r²SCAN single point with band energies, 4 runs (13 atoms, 36 k-points): from 9 s (bands at 92 k-points) to 15 s (bands at 320 k-points) on 16 vCPUs (AMD EPYC), summing to 50 s.", "BoltzTraP2, band interpolation and Boltzmann transport (13 atoms, 3 bands, 199 irreducible k-points): 2 s on 4 vCPUs (AMD EPYC).", "Together these used 14 vCPU-minutes."]}}